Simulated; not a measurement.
{"formula": "Pt5Cu4Ga", "space_group": "P4/mmm", "property": "relaxed structure and formation energy", "method": {"name": "r²SCAN", "program": "our DFT code", "known_error": "On alloys and other crystals with few anions or none in our tests, it missed measured formation enthalpies by 0.05 eV per atom and volumes by 1.5% on average. Its competing phases and elements may have used any of our builds. Put on one zero, their energies agreed within 0.13 meV per atom in nine of ten, but about one magnetic run in fifty ended in another state."}, "notes": ["A learned potential took the relaxation's first steps, and DFT finished it. No distortion of lower symmetry was looked for, except any that an order of spins or orbitals brings, so the crystal may be unstable against one.", "The values with spin–orbit coupling rest on a further run, with no atom moved. All the others leave it out. In our tests on six compounds, our DFT code and VASP differed by 0.01 eV per atom on average in the coupling's effect on the formation energy.", "The hull is built from a list of measured and predicted phases of these elements, in the same method. Most of those were relaxed by a learned potential and then loosely by DFT, which in a few left the potential's cell as it was.", "In our tests the cohesive energies of 22 transition metals missed by 0.4 eV per atom on average, and a compound carries its elements' errors in proportion.", "The states at the Fermi level are averaged over about 0.1 eV.", "A label such as Pt1 counts that element's sites, in the structure's order.", "The formation energy is relative to fcc Pt, fcc Cu and α-Ga.", "Our list of phases has no other structure of this formula, so none was compared."], "structure": {"cell": {"a": 2.806, "c": 17.349}, "sites": [["Pt", "1a", 0, 0, 0], ["Pt", "2g", 0, 0, 0.1985], ["Pt", "2g", 0, 0, 0.4005], ["Cu", "2h", 0.5, 0.5, 0.0992], ["Cu", "2h", 0.5, 0.5, 0.2968], ["Ga", "1d", 0.5, 0.5, 0.5]], "relaxed_in": "r²SCAN", "before_relaxation": {"source": "a calculated one from the Alexandria database", "space_group": "P4/mmm", "cell": {"a": 2.846, "c": 17.436}, "sites": [["Pt", "1a", 0, 0, 0], ["Pt", "2g", 0, 0, 0.1984], ["Pt", "2g", 0, 0, 0.4008], ["Cu", "2h", 0.5, 0.5, 0.0992], ["Cu", "2h", 0.5, 0.5, 0.2968], ["Ga", "1d", 0.5, 0.5, 0.5]]}}, "values": {"formation_energy_eV_per_atom": -0.274, "energy_above_hull_meV_per_atom": 50, "cohesive_energy_eV_per_atom": 4.96, "band_gap_eV": 0.0, "states_at_fermi_level_per_eV_per_atom": 0.47, "unenhanced_sommerfeld_coefficient_mJ_per_K2_per_mol_of_atoms": 1.11, "density_g_per_cm3": 15.79, "volume_Å3_per_atom": 13.66, "magnetic_order": "none", "formation_energy_with_spin_orbit_eV_per_atom": -0.255, "band_gap_with_spin_orbit_eV": 0.0, "states_at_fermi_level_with_spin_orbit_per_eV_per_atom": 0.49, "dimensions_of_bonding": 3, "is_polar": false, "nearest_neighbours_Å": {"Pt–Cu": 2.62, "Pt–Ga": 2.63}, "neighbours": {"Pt1": "8 Cu at 2.63 Å and 4 Pt at 2.81 Å [cuboctahedron]", "Pt2": "8 Cu (4 at 2.62 and 4 at 2.63 Å) and 4 Pt at 2.81 Å [cuboctahedron]", "Pt3": "4 Ga at 2.63 Å, 4 Cu at 2.68 Å and 4 Pt at 2.81 Å [cuboctahedron]", "Cu1": "8 Pt at 2.63 Å and 4 Cu at 2.81 Å [cuboctahedron]", "Cu2": "8 Pt (4 at 2.62 and 4 at 2.68 Å) and 4 Cu at 2.81 Å [cuboctahedron]", "Ga": "8 Pt at 2.63 Å and 4 Ga at 2.81 Å [cuboctahedron]"}, "shortest_distances_of_other_pairs_Å": {"Cu–Ga": 3.52}, "lowest_mixture_of_other_formulas": [{"formula": "Pt3Cu2Ga", "space_group": "C2/m", "share_of_atoms": 0.6, "formation_energy_eV_per_atom": -0.419, "structure_is_from": "our own calculations"}, {"formula": "PtCu", "space_group": "R-3m", "share_of_atoms": 0.4, "formation_energy_eV_per_atom": -0.184, "structure_is_from": "the Materials Project"}], "energy_above_that_mixture_meV_per_atom": 50}, "notes_on_the_results": {"notes": ["No lower state came from starting with parallel or opposed spins."]}, "run_times": {"relaxation_and_ground_state": ["The learned potential PET-MAD, first guess at the structure, which DFT may not use (10 atoms): 11 s on 4 vCPUs (Intel Xeon).", "Our DFT code, r²SCAN single point, 11 runs: from 11 s (10 atoms, 64 k-points, spin-polarised) to 52 s (20 atoms, 128 k-points, spin-polarised, light settings) on 4 vCPUs, summing to 4.7 min.", "Our DFT code, r²SCAN single point, 2 runs (20 atoms, spin-polarised, light settings): 13 s (162 k-points) and 13 s (128 k-points) on 16 vCPUs (AMD EPYC).", "Our DFT code, r²SCAN relaxation (10 atoms, 507 k-points, 5 steps): 10 s on 16 vCPUs (AMD EPYC).", "Our DFT code, r²SCAN single point with band energies (10 atoms, 392 k-points, bands at 198 k-points): 11 s on 16 vCPUs (AMD EPYC).", "Our DFT code, r²SCAN single point with density of states (10 atoms, 162 k-points, 1,296-point k-mesh for the density of states): 23 s on 4 vCPUs (Intel Xeon).", "Our DFT code, r²SCAN+SOC single point with density of states (10 atoms, 162 k-points, 1,296-point k-mesh for the density of states): 23 s on 16 vCPUs (Intel Xeon).", "Together these used 40 vCPU-minutes."]}}